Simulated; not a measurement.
{"formula": "Ac2GaAlO6", "space_group": "Fm-3m", "property": "spin–orbit splittings at the band edges", "method": {"name": "r²SCAN with spin–orbit coupling", "program": "dft", "known_error": "In our tests on 11 semiconductors with no atom heavier than tellurium, r²SCAN's split-off energies were typically 5% under the measured ones (in Carrier and Wei, arXiv:cond-mat/0403409), while its gaps are usually too narrow, and its spin splittings have had only one test against measurement (Sakano et al., arXiv:1205.3005)."}, "notes": ["The bands, and so the gap, were made self-consistent with spin–orbit coupling, with no atom moved.", "The crystal has an inversion, which with time reversal keeps every level twofold, so no band's spins are split.", "The remaining notes are on the crystal's structure and ground state.", "The gap in r²SCAN is typically 20 to 30% too narrow, by our tests."], "structure": {"cell": {"a": 7.803}, "sites": [["Ga", "4a", 0, 0, 0], ["Al", "4b", 0.5, 0.5, 0.5], ["Ac", "8c", 0.25, 0.25, 0.25], ["O", "24e", 0.2544, 0, 0]], "relaxed_in": "r²SCAN", "starting_structure": "a calculated one from the Alexandria database"}, "values": {"r²SCAN_gap_without_the_coupling_eV": 4.69, "r²SCAN_gap_with_the_coupling_eV": 4.6, "valence_top_at": "Γ", "conduction_bottom_at": "Γ", "valence_spin_splitting_meV": 0, "valence_spin_splitting_coefficient_α_eV_Å": 0, "conduction_spin_splitting_meV": 0, "conduction_spin_splitting_coefficient_α_eV_Å": 0}, "ground_state": {"method": "r²SCAN", "program": "dft", "energy_above_hull_meV_per_atom": 0, "magnetic_order": "none"}, "notes_on_the_results": {"notes": ["Without the coupling, neither edge is a threefold level that lies clear of the other bands, so no split-off energy is given."]}, "run_times": {"this_property": ["r²SCAN+SOC single point with band energies (10 atoms, 4×4×4 k-mesh, with a search for the band edges over many further k-points): 28 s on 16 vCPUs (Intel Xeon)."]}}